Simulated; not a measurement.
{"formula": "P4S3", "space_group": "Pnma", "property": "orbital make-up of the electronic states", "method": {"name": "r²SCAN+rVV10, with Löwdin's projections of the states", "program": "our DFT code", "known_error": "In our tests on 61 crystals, our DFT code and VASP agreed within 0.05 eV on a centre and 1 point on a share nine times in ten, but another choice of orbitals often changes a share by 10 to 60% of itself, and typically moves a centre by 0.1 eV, or by 0.3 for an early metal's d and 0.7 for a metal's p."}, "notes": ["Our DFT code projects the states on free atoms' orbitals, made orthogonal by Löwdin's method, and our own script averages over energy, so counts and shares are approximate.", "A shell's centre is the mean energy of the middle 80% of its filled states, over all its element's atoms, and its marks are the means around their 10% and 90% points. Its count includes its share of the bonds, so a formally empty shell has one too.", "Energies are from the valence-band top, and states are counted down to −17 eV. A shell may have gaps between its marks, so its centre is a mean and needn't be a level. Weight in a distant band can pull a mark far out, and the centre too.", "The shares of the highest filled and the lowest empty state are means over any states that are degenerate with them. Those within 0.3 eV can differ, since a flatter band nearby can outweigh that state.", "The rest of the states lies in shells that aren't named, such as most elements' outer s, or in no orbital, as between the atoms.", "The remaining notes are on the crystal's structure and ground state.", "In a crystal of molecules, the gap in r²SCAN+rVV10 was typically 35 to 45% narrower than by G₀W₀ in our tests."], "structure": {"cell": {"a": 10.842, "b": 9.792, "c": 6.415}, "sites": [["P", "4c", 0.0825, 0.25, 0.1072], ["P", "4c", 0.3314, 0.25, 0.6827], ["P", "8d", 0.0681, 0.635, 0.7313], ["S", "4c", 0.5254, 0.25, 0.7058], ["S", "8d", 0.1912, 0.5854, 0.9731]], "relaxed_in": "r²SCAN+rVV10", "starting_structure": "a calculated one from the Materials Project"}, "values": {"filled_shells": {"P 3p": {"electrons_per_atom": 3.1, "centre_eV": null, "lower_mark_eV": null, "upper_mark_eV": -0.3}, "S 3p": {"electrons_per_atom": 4.3, "centre_eV": -2.95, "lower_mark_eV": -7.8, "upper_mark_eV": -0.5}}, "shares_within_0.3_eV_of_the_valence_band_top_percent": {"P 3p": 57, "S 3p": 37, "the rest": 6}, "shares_within_0.3_eV_of_the_conduction_band_bottom_percent": {"S 3p": 40, "P 3p": 30, "the rest": 30}, "shares_of_the_highest_filled_state_percent": {"P 3p": 51, "S 3p": 44, "the rest": 4}, "shares_of_the_lowest_empty_state_percent": {"S 3p": 36, "P 3p": 35, "the rest": 29}}, "ground_state": {"method": "r²SCAN+rVV10", "program": "our DFT code", "energy_above_hull_meV_per_atom": 4, "magnetic_order": "none"}, "notes_on_the_results": {"notes": ["Part of P 3p lies far down, among the s bands, which pull its lower mark down to −10.9 eV, and can pull its centre too, which comes out at −3.21 eV, so neither is given as a value."]}, "run_times": {"this_property": ["Our DFT code, r²SCAN+rVV10 single point with density of states (28 atoms, 36 k-points, 270-point k-mesh for the density of states): 39 s on 16 vCPUs (AMD EPYC)."]}}